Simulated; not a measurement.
{"formula": "ZnNiVO(PO4)2", "space_group": "Pnma", "property": "relaxed structure and formation energy", "method": {"name": "r²SCAN+U (U = 2.4 eV on Ni and 1 eV on V)", "program": "dft", "known_error": "On oxides and halides with a U in our tests, it missed measured formation enthalpies by 0.03 eV per atom and volumes by 1% on average. Its competing phases and elements may have used any of our builds. Put on one zero, their energies agreed within 0.13 meV per atom in nine of ten, but about one magnetic run in fifty ended in another state."}, "notes": ["The hull is built from a list of measured and predicted phases of these elements, in the same method. Most of those were relaxed by a learned potential and then loosely by DFT, which in a few left the potential's cell as it was.", "The energies of the metals with a U, and of O₂, F₂ and Cl₂, each have a shift that is fitted to measured formation enthalpies.", "A label such as P1 counts that element's sites, in the structure's order.", "The formation energy is relative to hcp Zn, Ni's fitted energy, V's fitted energy, black P (measured enthalpies usually start from red P or else from white P, which lies higher) and O₂'s fitted energy.", "Its gap is called direct or indirect in the zone of the magnetic cell, which is twice as large as the crystal's primitive cell and folds its bands.", "In our tests on oxides, the gap in r²SCAN with a U missed measured ones by 0.5 eV on average, and was about as often too wide as too narrow.", "r²SCAN+U can choose the wrong magnetic order, or give one to a crystal that really has none."], "caution": "Some of these results are doubtful; see the notes after them.", "values": {"formation_energy_eV_per_atom": -2.23, "energy_above_hull_meV_per_atom": 38, "band_gap_eV": 1.83, "gap_is_direct": false, "least_direct_gap_eV": 1.97, "density_g_per_cm3": 3.99, "volume_Å3_per_atom": 11.33, "magnetic_order": "antiferromagnetic", "kind_of_order_is_decided_in_this_method": true, "net_moment_μB_per_formula_unit": 0.0, "dimensions_of_bonding": 3, "is_polar": false, "nearest_neighbours_Å": {"P–O": 1.51, "V–O": 1.7, "Ni–O": 1.99, "Zn–O": 2.0}, "neighbours": {"Zn": "5 O (1 at 2.00, 2 at 2.15 and 2 at 2.32 Å) [distorted ZnO₅ square pyramid; 1 more O at 2.75 Å]", "Ni": "6 O (2 at 1.99, 2 at 2.07 and 2 at 2.09 Å) [NiO₆ octahedron, angles 79 to 101°]", "V": "6 O at 1.70 to 2.09 Å [VO₆ octahedron, uneven bonds, angles 72 to 103°]", "P1 and P2": "4 O at 1.51 to 1.56 Å", "O1 and O3": "1 P at 1.51 to 1.54 Å and 1 V at 1.88 to 2.02 Å (P–O–V 95 to 177°)", "O2": "1 V at 1.70 Å and 2 Ni at 2.07 Å", "O4": "1 P at 1.56 Å, 1 Zn at 2.00 Å and 1 V at 2.09 Å", "O5": "1 P at 1.52 Å and 2 Ni at 1.99 Å", "O6": "1 P at 1.54 Å, 1 V at 1.95 Å (P–O–V 129°) and 1 Zn at 2.32 Å", "O7": "1 P at 1.55 Å, 1 Ni at 2.09 Å and 1 Zn at 2.15 Å"}, "shortest_distances_of_other_pairs_Å": {"Ni–Ni": 3.09, "Zn–V": 3.4, "Ni–V": 3.43, "Zn–Ni": 3.47}, "lowest_mixture_of_other_formulas": [{"formula": "Ni(VO)2(PO4)2", "space_group": "P2_1/c", "share_of_atoms": 0.536, "formation_energy_eV_per_atom": -2.372, "structure_is_from": "the Materials Project"}, {"formula": "Zn3(PO4)2", "space_group": "C2/c", "share_of_atoms": 0.309, "formation_energy_eV_per_atom": -2.224, "structure_is_from": "the Materials Project"}, {"formula": "Ni3(PO4)2", "space_group": "P2_1/c", "share_of_atoms": 0.155, "formation_energy_eV_per_atom": -1.996, "structure_is_from": "the Materials Project"}], "energy_above_that_mixture_meV_per_atom": 38}, "structure": {"cell": {"a": 13.941, "b": 6.179, "c": 7.365}, "sites": [["Zn", "4c", 0.2196, 0.25, 0.0682], ["Ni", "4a", 0, 0, 0], ["V", "4c", 0.1172, 0.25, 0.6486], ["P", "4c", 0.3063, 0.25, 0.6246], ["P", "4c", 0.4304, 0.25, 0.1456], ["O", "4c", 0.0111, 0.25, 0.4903], ["O", "4c", 0.0592, 0.25, 0.8514], ["O", "4c", 0.2296, 0.25, 0.4747], ["O", "4c", 0.2438, 0.25, 0.8004], ["O", "4c", 0.472, 0.25, 0.3371], ["O", "8d", 0.1396, 0.5602, 0.6209], ["O", "8d", 0.1359, 0.5361, 0.1161]], "relaxed_in": "r²SCAN+U (U = 2.4 eV on Ni and 1 eV on V)", "before_relaxation": {"source": "a calculated one from the Materials Project", "space_group": "Pnma", "cell": {"a": 14.169, "b": 6.255, "c": 7.368}, "sites": [["Zn", "4c", 0.2211, 0.25, 0.1146], ["Ni", "4a", 0, 0, 0], ["V", "4c", 0.1173, 0.25, 0.6542], ["P", "4c", 0.3036, 0.25, 0.6158], ["P", "4c", 0.4331, 0.25, 0.1454], ["O", "4c", 0.0101, 0.25, 0.4959], ["O", "4c", 0.0556, 0.25, 0.8543], ["O", "4c", 0.2285, 0.25, 0.461], ["O", "4c", 0.2424, 0.25, 0.7927], ["O", "4c", 0.4792, 0.25, 0.3332], ["O", "8d", 0.1375, 0.5616, 0.6272], ["O", "8d", 0.1383, 0.5381, 0.11]]}}, "notes_on_the_results": {"notes": ["DFT reaches this structure both by itself and after a learned potential has taken the relaxation's first steps. No distortion of lower symmetry was looked for, except any that an order of spins or orbitals brings, so the crystal may be unstable against one.", "Through its 5 O, Zn shares an edge with 1 P, and corners with 2 Ni, 3 V and 3 P. Through its 6 O, Ni shares edges with 2 Ni, and corners with 2 Zn, 2 V and 4 P. Through its 6 O, V shares an edge with 1 P, and corners with 3 Zn, 2 Ni and 3 P. Through its 4 O, P1 shares an edge with 1 V, and corners with 3 Zn and 2 Ni. Through its 4 O, P2 shares an edge with 1 Zn, and corners with 2 Ni and 3 V.", "No other structure of this formula was found to lie lower.", "Occupations of the d shells' natural orbitals, out of 1 for each spin, with U = 2.4 eV on Ni and 1 eV on V: Ni, majority 1.00 × 3, 0.99, 0.98 and minority 1.00 × 3, 0.13, 0.12; V, majority 0.99, 0.36, 0.27, 0.26, 0.24 and minority 0.31, 0.24, 0.21, 0.16, 0.10.", "The electrons with a U may settle in several states, and this is the lowest that a search found in this cell."]}, "run_times": {"relaxation_and_ground_state": ["The learned potential PET-OMat, first guess at the structure, which DFT may not use (56 atoms): 14 s on 4 vCPUs (AMD EPYC).", "r²SCAN+U single point, 42 runs (spin-polarised): from 15 s (56 atoms, 18 k-points, light settings) to 1.9 min (112 atoms, 32 k-points) on 16 vCPUs, summing to 20 min.", "r²SCAN+U single point (56 atoms, 18 k-points, light settings): 22 s on 4 vCPUs (AMD EPYC).", "r²SCAN+U search for the lowest filling of the orbitals, 2 runs (56 atoms, 4 k-points, spin-polarised, light settings): 3.9 to 4.3 min each on 4 vCPUs (AMD EPYC).", "r²SCAN+U search for the lowest filling of the orbitals (112 atoms, 4 k-points, spin-polarised, light settings): 63 s on 16 vCPUs (AMD EPYC).", "r²SCAN+U relaxation, 2 runs (56 atoms, spin-polarised): 43 s (12 k-points, 7 steps) and 53 s (18 k-points, 8 steps) on 16 vCPUs.", "r²SCAN+U single point with band energies, 2 runs (112 atoms, 32 k-points, spin-polarised): 3.5 min (bands at 24 k-points) and 6.4 min (bands at 31 k-points) on 16 vCPUs.", "Together these used 9.2 vCPU-hours."]}}